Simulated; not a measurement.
{"formula": "Ti(IO3)4", "space_group": "P-1", "property": "Bader charges", "method": {"name": "r²SCAN, with Bader's analysis of the density", "program": "our DFT code", "known_error": "In our tests on over 100 crystals, our DFT code's and VASP's mean charges of an element differed by 0.01 e in the median, and by about 0.3 e at most, in perchlorates, where our DFT code's match a calculation with all the electrons."}, "notes": ["Sites are numbered by element in the order of the structure's list, and are given only where an element's atoms differ by 0.05 e or more.", "A Bader charge is not an oxidation state: in a salt it's usually smaller, and in an alloy it also counts how the atoms share the space.", "Our own script averages the atoms' charges, and gives any maximum of the density on a bond between two like atoms of a non-metal or metalloid to those atoms.", "The values leave out spin–orbit coupling.", "The remaining notes are on the crystal's structure and ground state.", "The gap in r²SCAN is typically 20 to 30% too narrow, by our tests."], "values": {"mean_charges_e": {"Ti": 2.41, "I": 2.75, "O": -1.12}, "charges_of_unlike_sites_e": {"O1": -1.13, "O2": -1.12, "O3": -1.16, "O4": -1.12, "O5": -1.07, "O6": -1.1}, "mean_basin_volumes_Å3": {"Ti": 6.9, "I": 16.6, "O": 15.6}}, "structure": {"cell": {"a": 5.38, "b": 6.813, "c": 7.521, "alpha": 89.91, "beta": 75.39, "gamma": 77.88}, "sites": [["Ti", "1a", 0, 0, 0], ["I", "2i", 0.0761, 0.3149, 0.3216], ["I", "2i", 0.4818, 0.2611, 0.7768], ["O", "2i", 0.0621, 0.738, 0.872], ["O", "2i", 0.1551, 0.4423, 0.6124], ["O", "2i", 0.262, 0.9036, 0.1304], ["O", "2i", 0.2751, 0.0743, 0.7991], ["O", "2i", 0.3389, 0.8005, 0.4557], ["O", "2i", 0.3483, 0.4045, 0.1828]], "relaxed_in": "r²SCAN", "starting_structure": "a calculated one from the Open Quantum Materials Database"}, "ground_state": {"method": "r²SCAN", "program": "our DFT code", "energy_above_hull_meV_per_atom": 0, "magnetic_order": "none"}, "run_times": {"this_property": ["Our DFT code, r²SCAN single point with Bader charges (17 atoms, 168 k-points): 15 s on 16 vCPUs (AMD EPYC)."]}}